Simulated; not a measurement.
{"formula": "Ta2PdSe2S4", "space_group": "C2/m", "property": "Seebeck coefficient against doping and temperature", "of": {"carriers": "holes"}, "method": {"name": "Boltzmann equation at a constant relaxation time, on HSE06's bands with spin–orbit coupling, as our own script fitted them to its levels and r²SCAN's", "program": "The DFT code and BoltzTraP2 26.3.1", "known_error": "In our tests on five undoped semimetals at 300 K, it had the wrong sign in two, and missed the measured coefficients by 8 to 79 μV/K, while it gave another, Fe₂VAl, a false gap of about 1 eV. In later tests with the DFT code on ScAs and WSi₂, whose bands overlap by over 1 eV, it had the right signs, and missed their small coefficients by up to 7 μV/K. Our only test on a doped crystal whose bands overlap by over 0.1 eV in r²SCAN was Cu₃SbSe₄, which is really a semiconductor, and there it missed measured coefficients by up to 370 μV/K. Our checks add no k-points between the lines that a note describes, so a value can occasionally be off by several times what they show, above all where many bands cross near an edge, as in a supercell."}, "notes": ["Each mass is that of one parabolic band with as many holes and the same conductivity or Seebeck coefficient. Those are of the holes alone, and count the undoped crystal's own among them.", "While one sign of carrier conducts, the coefficient depends on how the relaxation time changes with energy, and not on its length. The second set of values has scattering in proportion to the density of states, which in doped crystals missed measurements by more, nearly always falling short, and sometimes had the wrong sign. Among undoped semimetals it had the measured sign in CoSi, NbP, NbAs, TaAs and ScAs, but on r²SCAN's bands not in Fe₂VAl.", "Doping only moves the Fermi level in the static crystal's bands, which is crude at 10²¹ per cm³. Phonon drag and polarons are left out, and whether the crystal can be so doped or so heated isn't calculated."], "caution": "Some of these results are doubtful; see the notes after them.", "values": {"net_doping_per_cm3": [1e+18, 1e+19, 1e+20, 1e+21], "seebeck_coefficient_microvolt_per_K": {"300 K": [-21, -20, -9, 6], "600 K": [-13, -12, -1, 12], "900 K": [-6, -5, 4, 17]}, "seebeck_coefficient_with_scattering_by_density_of_states_microvolt_per_K": {"300 K": [76, 77, 75, 12], "600 K": [66, 66, 64, 16], "900 K": [61, 61, 61, 16]}, "seebeck_coefficient_by_axis_microvolt_per_K": {"best conducting": {"300 K": [-20, -19, -8, 7], "600 K": [-11, -10, 2, 14], "900 K": [-3, -2, 7, 19]}, "second": {"300 K": [-21, -20, -10, -8], "600 K": [-17, -16, -6, -10], "900 K": [-22, -21, -13, -6]}, "third": {"300 K": [null, null, null, null], "600 K": [null, null, null, null], "900 K": [null, null, null, null]}}, "conductivity_over_relaxation_time_1e18_per_ohm_m_s": {"300 K": [36, 35, 34, 78], "600 K": [41, 41, 41, 76], "900 K": [47, 47, 47, 74]}, "conductivity_over_relaxation_time_by_axis_1e18_per_ohm_m_s": {"best conducting": {"300 K": [93, 93, 90, 220], "600 K": [110, 110, 110, 210], "900 K": [120, 120, 120, 200]}, "second": {"300 K": [12, 11, 11, 16], "600 K": [13, 13, 13, 16], "900 K": [15, 15, 14, 16]}, "third": {"300 K": [null, null, null, null], "600 K": [null, null, null, null], "900 K": [null, null, null, null]}}, "undoped_seebeck_coefficient_microvolt_per_K": {"300 K": -21, "600 K": -13, "900 K": -6}, "undoped_seebeck_coefficient_with_scattering_by_density_of_states_microvolt_per_K": {"300 K": 76, "600 K": 66, "900 K": 61}, "undoped_seebeck_coefficient_by_axis_microvolt_per_K": {"best conducting": {"300 K": -20, "600 K": -11, "900 K": -3}, "second": {"300 K": -21, "600 K": -18, "900 K": -22}, "third": {"300 K": null, "600 K": null, "900 K": null}}, "undoped_conductivity_over_relaxation_time_1e18_per_ohm_m_s": {"300 K": 36, "600 K": 41, "900 K": 47}, "undoped_conductivity_over_relaxation_time_by_axis_1e18_per_ohm_m_s": {"best conducting": {"300 K": 93, "600 K": 110, "900 K": 120}, "second": {"300 K": 12, "600 K": 13, "900 K": 15}, "third": {"300 K": null, "600 K": null, "900 K": null}}, "undoped_carriers_of_each_sign_per_cm3": {"300 K": 1.7e+20, "600 K": 2.2e+20, "900 K": 2.7e+20}, "fermi_level_below_the_valence_band_top_eV": {"300 K": [0.22, 0.22, 0.24, 0.61], "600 K": [0.24, 0.24, 0.27, 0.62], "900 K": [0.26, 0.26, 0.29, 0.62]}, "conductivity_mass_in_electron_masses": {"300 K": [0.2, 0.2, 0.21, 0.36], "600 K": [0.23, 0.23, 0.23, 0.37], "900 K": [0.25, 0.25, 0.26, 0.38]}, "seebeck_mass_in_electron_masses": {"300 K": [0.49, 0.49, 0.49, 0.2], "600 K": [0.48, 0.48, 0.48, 0.2], "900 K": [0.47, 0.47, 0.46, 0.21]}, "highest_power_factor_over_relaxation_time_1e10_W_per_m_K2_s": {"300 K": 2.7, "600 K": 5.9, "900 K": 6.3}, "doping_at_that_power_factor_per_cm3": {"300 K": 4e+20, "600 K": 5e+20, "900 K": 6e+20}, "seebeck_coefficient_at_that_power_factor_microvolt_per_K": {"300 K": 24, "600 K": 33, "900 K": 33}, "overlap_of_these_bands_eV": 0.27}, "structure": {"cell": {"a": 12.204, "b": 3.308, "c": 10.013, "beta": 114.87}, "sites": [["Pd", "2a", 0, 0, 0], ["Ta", "4i", 0.3171, 0, 0.705], ["Se", "4i", 0.0041, 0, 0.2476], ["S", "4i", 0.2097, 0, 0.1269], ["S", "4i", 0.3336, 0, 0.4544]], "relaxed_in": "r²SCAN+rVV10", "starting_structure": "a calculated one, made by putting other elements into a structure from the Materials Project or the Crystallography Open Database and relaxing it with the learned potential PET-OMat"}, "ground_state": {"method": "r²SCAN+rVV10", "program": "dft", "energy_above_hull_meV_per_atom": 0, "magnetic_order": "none"}, "notes_on_the_results": {"notes": ["The bands are r²SCAN's, corrected by a fit to HSE06's own levels at 54 k-points. Near the edges the fit misses a point that is left out of it by about 20 meV, on average.", "The bands have an overlap of 0.27 eV, against an overlap of 0.43 eV in r²SCAN with spin–orbit coupling. A narrow gap or an overlap can change much with the method, and these results with it. HSE06 was made self-consistent on a thin k-mesh, which can widen a narrow gap by about 0.05 eV.", "Within 0.3 eV of their top, the valence bands have maxima at the zone-boundary point k = (0, 0, 0.5) (one valley). Here k is in the reciprocal axes of the conventional cell. Valleys with a barrier of under 15 meV between them count as one. Where two bands cross, the interpolation can make the crossing look like a valley.", "The sums count the calculated bands' states within 1.2 eV of the band edges, with BoltzTraP2's limit on the Fermi function's argument (fd._FD_XMAX) set to 60. For the second set, our script finds the mean squared velocity at each energy in bins of 0.005 meV, on up to eight randomly shifted k-meshes.", "BoltzTraP2 interpolated the bands from 1,621 k-points that symmetry leaves distinct, and misses further points near the edges by about 2 meV. The crystal's lattice planes lie up to 9.1 Å apart, so each k-point near a band edge was put on a line of 12 across the zone, at right angles to those planes. As a check, the sums were repeated with lines of half as many, and with a Fourier series that is smoother from one line to the next, and on a coarser mesh of the interpolated bands, each time with other random shifts. That changes the given tables of Seebeck coefficients and conductivities by 1% or less, with a coefficient's size taken as at least 86 μV/K and at most 500. The values along an axis are null wherever it conducts under 2% as well as the best, since the fit's errors of a few meV can exceed the bands' own dispersion along it.", "If the real crystal has a gap, even HSE06 may leave it too narrow or closed, since the structure was relaxed without one, which can move the bonds that set it.", "The undoped crystal's own electrons and holes change the coefficient by 10 μV/K or more up to 10²⁰ per cm³ at 300 K, up to 10²⁰ at 600 K and up to 10²⁰ at 900 K, and the second set's often at heavier doping and lower temperature too. Those values, of which some even have their sign reversed, hang on the overlap, and on giving electrons and holes the same relaxation time.", "The undoped values hang on the overlap, and the coefficient above all on the assumption that electrons and holes have the same relaxation time. At 300, 600 and 900 K the two sets disagree even in its sign, so the bands alone don't settle it.", "The values without an axis are for grains of all orientations side by side. In so low a symmetry the axes are the conductivity's principal ones, which are found anew at each doping and temperature. It can conduct under 5% as well along the third as it does at best, so the coefficient there is of little use, and a few carriers of the other sign can set it.", "The highest power factor is sought among the dopings of 10¹⁷ to 10²¹ per cm³ that give the coefficient the carriers' own sign, and leave the Fermi level within 0.5 eV of the overlap. At 300, 600 and 900 K its coefficient is under 100 μV/K in size, so the carriers' own conduction of heat would leave a poor thermoelectric."]}, "run_times": {"this_property": ["r²SCAN single point (9 atoms, 54 k-points): 9 s on 4 vCPUs (Intel Xeon).", "r²SCAN single point (9 atoms, 480 k-points): 12 s on 16 vCPUs (Intel Xeon).", "r²SCAN single point with band energies, 2 runs (9 atoms, 288 k-points): 10 s (bands at 346 k-points) and 25 s (bands at 1,215 k-points) on 16 vCPUs.", "r²SCAN single point with band energies, 2 runs (9 atoms, 288 k-points): 25 s (bands at 25 k-points) and 26 s (bands at 10 k-points) on 4 vCPUs (Intel Xeon).", "r²SCAN+SOC single point with band energies, 10 runs (9 atoms, 300 k-points): from 20 s (bands at 60 k-points) to 55 s (bands at 130 k-points) on 16 vCPUs, summing to 5.7 min.", "Gaussian-process model of a hybrid's correction to the bands, 4 runs: 1 s each on 4 vCPUs (Intel Xeon), summing to 4 s.", "HSE06+SOC single point with band energies, 3 runs (9 atoms, 30 k-points, light settings): from 88 s (bands at 12 k-points) to 93 s (bands at 18 k-points) on 16 vCPUs (Intel Xeon), summing to 4.5 min.", "r²SCAN+SOC single point with band energies, 8 runs (9 atoms, 300 k-points): from 76 s (bands at 134 k-points) to 2.2 min (bands at 135 k-points) on 16 vCPUs (Intel Xeon), summing to 13 min.", "BoltzTraP2, band interpolation and Boltzmann transport, 2 runs (9 atoms, 5 bands, 1,621 irreducible k-points): 1.9 to 2.4 min each on 16 vCPUs (AMD EPYC).", "BoltzTraP2, band interpolation and Boltzmann transport, 2 runs (9 atoms, 5 bands): 44 s (1,621 irreducible k-points) and 65 s (1,164 irreducible k-points) on 4 vCPUs (AMD EPYC).", "BoltzTraP2, band interpolation and search for valleys (9 atoms, 5 bands, 551 irreducible k-points): 32 s on 4 vCPUs (AMD EPYC).", "Together these used 7.7 vCPU-hours."]}}